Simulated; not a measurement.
{"formula": "C19H10ClNO4", "space_group": "Cc", "property": "relaxed structure and formation energy", "method": {"name": "r²SCAN+rVV10", "program": "dft", "known_error": "On molecular and organic crystals with hydrogen in our tests, none with a Hubbard U, it put 14 formation energies 0.1 eV per atom below their measured enthalpies, and made volumes 5% too small, on average. Its competing phases and elements may have used any of our builds. Put on one zero, their energies agreed within 0.13 meV per atom in nine of ten, but about one magnetic run in fifty ended in another state."}, "notes": ["The hull is built from a list of measured and predicted phases of these elements, in the same method. Most of those were relaxed by a learned potential and then loosely by DFT, which in a few left the potential's cell as it was.", "The formation energy leaves out zero-point energy, which matters with so much hydrogen, and in our tests those of compounds rich in N–H bonds lay 0.06 to 0.19 eV per atom below their measured enthalpies.", "The cohesive energy is relative to free atoms, and not to free molecules.", "An organic compound can lie far above the hull and still keep, since its bonds change only over high barriers.", "The groups are judged by their atoms' distances, and leave out bonds to metals.", "A label such as C1 counts that element's sites, in the structure's order.", "The formation energy is relative to graphite, H₂ molecules, O₂ molecules, N₂ molecules and Cl₂ molecules.", "Our list of phases has no other structure of this formula, so none was compared."], "caution": "Some of these results are doubtful; see the notes after them.", "structure": {"cell": {"a": 10.869, "b": 10.127, "c": 13.522, "beta": 108.58}, "sites": [["C", "4a", 0, 0.0147, 0], ["C", "4a", 0.0025, 0.3208, 0.6539], ["C", "4a", 0.0449, 0.0444, 0.1099], ["C", "4a", 0.0781, 0.328, 0.2982], ["C", "4a", 0.0926, 0.2952, 0.514], ["C", "4a", 0.104, 0.2812, 0.6189], ["C", "4a", 0.1013, 0.3528, 0.0344], ["C", "4a", 0.143, 0.3795, 0.1418], ["C", "4a", 0.1796, 0.3819, 0.9745], ["C", "4a", 0.1844, 0.2679, 0.367], ["C", "4a", 0.2014, 0.253, 0.4774], ["C", "4a", 0.2637, 0.4371, 0.1887], ["C", "4a", 0.3004, 0.4383, 0.0217], ["C", "4a", 0.3442, 0.4662, 0.1289], ["C", "4a", 0.3769, 0.1126, 0.9802], ["C", "4a", 0.3904, 0.1245, 0.0854], ["C", "4a", 0.4644, 0.1374, 0.8337], ["C", "4a", 0.4709, 0.4783, 0.6717], ["C", "4a", 0.4777, 0.1533, 0.9444], ["H", "4a", 0.0077, 0.0409, 0.2551], ["H", "4a", 0.0105, 0.3079, 0.7353], ["H", "4a", 0.0062, 0.3097, -0.0008], ["H", "4a", 0.1419, 0.0838, 0.1408], ["H", "4a", 0.1494, 0.3597, 0.8918], ["H", "4a", 0.1919, 0.238, 0.6714], ["H", "4a", 0.2964, 0.4624, 0.2709], ["H", "4a", 0.2892, 0.0715, 0.9261], ["H", "4a", 0.3134, 0.0905, 0.1136], ["H", "4a", 0.4595, 0.1353, 0.6548], ["O", "4a", 0.0597, 0.0287, 0.9386], ["O", "4a", 0.3016, 0.2062, 0.5383], ["O", "4a", 0.3653, 0.0964, 0.7692], ["O", "4a", 0.3755, 0.4637, 0.9602], ["N", "4a", 0.0555, 0.3539, 0.196], ["Cl", "4a", 0.3027, 0.1948, 0.326]], "relaxed_in": "r²SCAN+rVV10", "before_relaxation": {"source": "a measured one from the Crystallography Open Database", "space_group": "Cc", "cell": {"a": 10.937, "b": 10.446, "c": 13.51, "beta": 108.53}, "sites": [["C", "4a", 0, 0.0122, 0], ["C", "4a", 0.0048, 0.3171, 0.6559], ["C", "4a", 0.0427, 0.0425, 0.1103], ["C", "4a", 0.0809, 0.3291, 0.2992], ["C", "4a", 0.0943, 0.295, 0.516], ["C", "4a", 0.1054, 0.2789, 0.6203], ["C", "4a", 0.1054, 0.3534, 0.0349], ["C", "4a", 0.1451, 0.3811, 0.1417], ["C", "4a", 0.1826, 0.3818, 0.9754], ["C", "4a", 0.1835, 0.2687, 0.3666], ["C", "4a", 0.2019, 0.2528, 0.4778], ["C", "4a", 0.2635, 0.4381, 0.188], ["C", "4a", 0.301, 0.4372, 0.0227], ["C", "4a", 0.3437, 0.4654, 0.1283], ["C", "4a", 0.3817, 0.1138, 0.9835], ["C", "4a", 0.3949, 0.1289, 0.0882], ["C", "4a", 0.4686, 0.1348, 0.8358], ["C", "4a", 0.4707, 0.4791, 0.6718], ["C", "4a", 0.4811, 0.1522, 0.947], ["H", "4a", 0.0027, 0.0419, 0.2438], ["H", "4a", 0.0119, 0.3058, 0.7272], ["H", "4a", 0.0238, 0.3144, 0.0031], ["H", "4a", 0.1256, 0.0795, 0.1401], ["H", "4a", 0.1548, 0.3637, 0.9028], ["H", "4a", 0.1811, 0.242, 0.6672], ["H", "4a", 0.2903, 0.4586, 0.2602], ["H", "4a", 0.3053, 0.0775, 0.9372], ["H", "4a", 0.3275, 0.1017, 0.1136], ["H", "4a", 0.477, 0.1431, 0.6589], ["O", "4a", 0.0592, 0.0258, 0.9399], ["O", "4a", 0.3004, 0.2068, 0.5371], ["O", "4a", 0.3716, 0.0927, 0.7727], ["O", "4a", 0.3769, 0.4618, 0.9598], ["N", "4a", 0.0571, 0.3555, 0.1961], ["Cl", "4a", 0.3015, 0.198, 0.3253]]}}, "values": {"formation_energy_eV_per_atom": -0.169, "energy_above_hull_meV_per_atom": 286, "cohesive_energy_eV_per_atom": 5.52, "band_gap_eV": 1.33, "gap_is_direct": true, "least_direct_gap_eV": 1.33, "density_g_per_cm3": 1.66, "volume_Å3_per_atom": 10.08, "magnetic_order": "none", "covalent_groups_of_non_metals_per_formula_unit": {"C19H10ClNO4": 1}, "dimensions_of_bonding": 0, "is_polar": true, "nearest_neighbours_Å": {"H–N": 1.02, "C–H": 1.08, "C–O": 1.21, "C–C": 1.35, "C–N": 1.35, "C–Cl": 1.72}, "neighbours": {"C1": "2 O at 1.21 and 1.39 Å and 1 C at 1.44 Å", "C2, C3, C6, C7, C9, C12, C15, C16 and C18": "1 H at 1.08 to 1.09 Å and 2 C at 1.35 to 1.44 Å (C–C–C 119 to 122°)", "C4 and C8": "1 N at 1.35 to 1.40 Å and 2 C at 1.37 to 1.50 Å", "C5, C14 and C19": "3 C at 1.39 to 1.48 Å", "C10": "2 C at 1.37 and 1.45 Å (123° apart) and 1 Cl at 1.72 Å", "C11, C13 and C17": "1 O at 1.22 to 1.36 Å and 2 C at 1.39 to 1.50 Å", "H1, H2, H3, H4, H5, H6, H7, H8 and H9": "1 C at 1.08 to 1.09 Å", "H10": "1 N at 1.02 Å, facing 1 O at 2.05 Å (N–H···O 147°)", "O1, O2 and O3": "1 C at 1.21 to 1.23 Å", "O4": "2 C at 1.36 and 1.39 Å (122° apart)", "N": "1 H at 1.02 Å and 2 C at 1.35 and 1.40 Å (C–N–C 130°)", "Cl": "1 C at 1.72 Å"}, "lowest_mixture_of_other_formulas": [{"formula": "C", "share_of_atoms": 0.529}, {"formula": "H2O", "space_group": "R-3", "share_of_atoms": 0.257, "formation_energy_eV_per_atom": -1.067, "structure_is_from": "the Materials Project"}, {"formula": "NH4Cl", "space_group": "P-43m", "share_of_atoms": 0.171, "formation_energy_eV_per_atom": -0.706, "structure_is_from": "the Materials Project"}, {"formula": "CO2", "space_group": "Pa-3", "share_of_atoms": 0.043, "formation_energy_eV_per_atom": -1.384, "structure_is_from": "the Materials Project"}], "energy_above_that_mixture_meV_per_atom": 286}, "measured": ["Measured at 150 K: a = 10.937 Å, b = 10.446 Å, c = 13.510 Å and β = 108.53° (Sousa et al., Acta Crystallographica E, 2013; COD 2238325). The relaxed volume is 3.6% smaller. In the measured cell, the relaxed fractional coordinates put every atom but H within 0.07 Å of its measured place, and every H within 0.20 Å. A measured place of H is often rough, above all where it was found with X-rays, which hardly see H and put it too near the atom that it is bonded to."], "notes_on_the_results": {"notes": ["DFT reaches this structure both by itself and after a learned potential has taken the relaxation's first steps. No distortion of lower symmetry was looked for, except any that an order of spins or orbitals brings, so the crystal may be unstable against one.", "The strongest bonds, judged by their lengths, form separate C₁₉H₁₀O₄NCl groups, and the shortest contact between those is H–H at 2.01 Å. Between atoms other than H it is O–N at 2.96 Å.", "No moments survive from a start with parallel spins.", "The band gap is direct, at Γ.", "In our tests on crystals of molecules, so narrow a gap in r²SCAN+rVV10 was typically 25 to 40% narrower than HSE06's, which may itself be too narrow."]}, "run_times": {"relaxation_and_ground_state": ["The learned potential PET-MAD, first guess at the structure, which DFT may not use (70 atoms): 57 s on 4 vCPUs (AMD EPYC).", "r²SCAN+rVV10 single point, 2 runs (70 atoms, spin-polarised): 44 s (18 k-points) and 49 s (12 k-points) on 16 vCPUs (Intel Xeon).", "r²SCAN+rVV10 relaxation, 5 runs (70 atoms): from 22 s (18 k-points, 2 steps) to 60 s (12 k-points, 14 steps) on 16 vCPUs (Intel Xeon), summing to 3.4 min.", "r²SCAN+rVV10 single point with band energies, 2 runs (70 atoms, 18 k-points): 29 s (bands at 21 k-points) and 54 s (bands at 52 k-points) on 16 vCPUs (Intel Xeon).", "Together these used 1.7 vCPU-hours."]}}